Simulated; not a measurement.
{"formula": "Pb3ZrTi2O9", "space_group": "Pmm2", "property": "point defect", "of": {"defect": "Tl on Pb's site", "site": ["Pb", "2g", 0, 0.3251, 0.0011]}, "method": {"name": "DD-RSH-CAM supercell at one k-point, with the atoms held where r²SCAN left them after a search in PBEsol, and corrected for its size", "program": "VASP 6.6.1, with our DFT code for the band gap and the permittivities, and pydefect 0.10.1 for the correction", "known_error": "Four deep acceptors' levels were 0.4 to 1.2 eV deeper than measured."}, "notes": ["Charges from +1 to −1 were calculated, in a supercell of 90 atoms whose images lie 9.6 Å apart. There, at one mean-value k-point, away from Γ, VASP relaxed nine defect structures with PBEsol, and then, with r²SCAN, the best at each charge that the defect held. A relaxation stops, often at its first step in the second functional, once it is predicted to gain under 4 meV more in the first or 8 meV in the second, and that gain is counted. One that runs out of steps may have up to 50 meV left. The size correction (after Kumagai and Oba) uses a static permittivity of 18 to 131 by axis. Of two sites it is on the one that is lowest at a charge of −1, by 0.19 eV in PBEsol. Its other charges were started only there, and on another site its levels may differ.", "Spin–orbit coupling is left out, and could move a level in the 6p shell of Tl by half an eV or more, though hardly one in its 6s shell.", "Only the nearest neighbours are listed, so longer bonds may be left out.", "The remaining notes are on the crystal's structure and ground state.", "The gap in r²SCAN is typically 20 to 30% too narrow, by our tests."], "caution": "Some of these results are doubtful; see the notes after them.", "structure": {"cell": {"a": 3.965, "b": 11.792, "c": 4.367}, "sites": [["Pb", "1a", 0, 0, 0], ["Pb", "2g", 0, 0.3251, 0.0011], ["Zr", "1d", 0.5, 0.5, 0.5586], ["Ti", "2h", 0.5, 0.1622, 0.5511], ["O", "1b", 0, 0.5, 0.6613], ["O", "1c", 0.5, 0, 0.6529], ["O", "1d", 0.5, 0.5, 0.1114], ["O", "2g", 0, 0.1625, 0.6438], ["O", "2h", 0.5, 0.163, 0.1517], ["O", "2h", 0.5, 0.3231, 0.6486]], "relaxed_in": "r²SCAN", "starting_structure": "a calculated one from the Materials Project"}, "values": {"host_band_gap_eV": 3.95, "stable_charges": [1, -1], "transition_levels": [{"charges": "+1/-1", "above_valence_band_eV": 1.04, "below_conduction_band_eV": 2.91}]}, "ground_state": {"method": "r²SCAN", "program": "our DFT code", "energy_above_hull_meV_per_atom": 23, "magnetic_order": "none"}, "notes_on_the_results": {"notes": ["VASP then ran DD-RSH-CAM on four of the defect's structures and on the perfect cell, with the atoms held. Those are the states that were stable in r²SCAN or might become so, and the hybrid hasn't tested any other charge. The valence-band top is the perfect cell's highest level, moved by r²SCAN's step from its k-point to the true top, and the gap of 3.9 eV is DD-RSH-CAM's by our DFT code. These values leave out spin–orbit coupling, which narrows the ground state's gap by 0.02 eV. DD-RSH-CAM's share of exact exchange falls from 100% at short range to 17% at long range, which is the inverse of the crystal's electronic permittivity, and is half way between at 0.3 Å. Where a band edge is made of d levels whose shell isn't full, DD-RSH-CAM's gap can be far too wide: by 1 to 3 eV in the monoxides from MnO to NiO (Liu et al., 2020, J. Phys.: Condens. Matter 32, 015502). In our tests it is 0.7 eV too wide in TiO₂, whose shell is empty, and in LiCoO₂, whose cobalt has no moment, it is 6.5 eV where HSE06 gives 4.2.", "As the Fermi level rises through the gap, the defect's charge goes from +1 to −1. (+1/−1) lies 1.04 eV above the valence-band top and 2.91 eV below the conduction-band bottom. It takes more than one electron at once (negative U), and there the charge 0 lies 0.28 eV higher.", "Counting from the valence-band top, the study from r²SCAN's energies, in HSE06's gap of 3.4 eV, has (+1/−1) at 0.70 eV. That puts (+1/−1) 2.68 eV below HSE06's conduction-band bottom.", "At a charge of −1, it has 12 O at 2.77 to 3.32 Å, where Pb had 8 O at 2.47 to 2.90 Å, and lies 0.3 Å off the site. At a charge of +1, it has 8 O at 2.33 to 2.65 Å, where Pb had 8 O at 2.47 to 2.90 Å.", "Another form of this crystal is 2 meV per atom lower, so this one may be unstable to a distortion that this supercell can't hold."]}, "run_times": {"this_property": ["Our DFT code, r²SCAN DFPT permittivity and Born charges with their ground state (15 atoms, 72 k-points, further k-points of its own for the field's response): 16 s on 16 vCPUs (AMD EPYC).", "Our DFT code, RPA@r²SCAN dielectric matrix at one q-point with its ground state (15 atoms, 4 k-points, 852 empty bands, 150 eV screening cutoff): 36 s on 16 vCPUs (AMD EPYC).", "Our DFT code, DD-RSH-CAM single point (15 atoms, 50 k-points): 77 s on 16 vCPUs (AMD EPYC).", "Our DFT code, DD-RSH-CAM's screened stand-in single point with band energies (15 atoms, 50 k-points, bands at 5 k-points): 3.1 min on 16 vCPUs (AMD EPYC).", "Our DFT code, r²SCAN single point (15 atoms, 50 k-points): 11 s on 4 vCPUs (AMD EPYC).", "Our DFT code, HSE06 single point with band energies (15 atoms, 50 k-points, bands at 5 k-points): 1.9 min on 16 vCPUs (AMD EPYC).", "Our DFT code, r²SCAN single point with band energies (15 atoms, 96 k-points, bands at 4 k-points): 15 s on 4 vCPUs (AMD EPYC).", "Our DFT code, r²SCAN DFPT Γ-point phonons, permittivity and Born charges with their ground state (15 atoms, 72 k-points, further k-points of its own for the field's response): 53 s on 16 vCPUs (AMD EPYC).", "Our DFT code, r²SCAN DFPT Γ-point phonons with their ground state (15 atoms, 288 k-points): 2.2 min on 16 vCPUs (AMD EPYC).", "pydefect, finite-size charge corrections, 17 runs: 3 to 8 s each on 4 vCPUs (AMD EPYC), summing to 79 s.", "Its runs, timed or not, include those on the perfect crystal, and the semilocal search for the defect's structures."]}}